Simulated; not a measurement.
{"formula": "KTl2NpF8", "space_group": "I-4m2", "property": "relaxed structure and formation energy", "method": {"name": "r²SCAN+U (U = 1 eV on Np)", "program": "dft", "known_error": "On 18 oxides and halides of Np and Pu in our tests, each left out of the fit of its elements' energies, it missed measured formation enthalpies by 0.04 eV per atom on average, but, partly against estimated enthalpies, it put some halides 0.05 to 0.27 too low."}, "notes": ["A learned potential took the relaxation's first steps, and DFT finished it. No distortion of lower symmetry was looked for, except any that an order of spins or orbitals brings, so the crystal may be unstable against one.", "The values with spin–orbit coupling rest on a further run, with no atom moved and the spins started along c. All the others leave it out.", "The hull is built from a list of measured and predicted phases of these elements, in the same method. Most of those were relaxed by a learned potential and then loosely by DFT, which in a few left the potential's cell as it was.", "The energies of the metals with a U, and of O₂, F₂ and Cl₂, each have a shift that is fitted to measured formation enthalpies.", "In our tests on halides, partly against estimated enthalpies, the method favoured trivalent Np too much, by up to 0.25 eV per atom, which bears on the energy above the hull.", "A label such as Tl1 counts that element's sites, in the structure's order.", "The formation energy is relative to bcc K, hcp Tl, Np's fitted energy and F₂'s fitted energy.", "Our list of phases has no other structure of this formula, so none was compared.", "The moments on neptunium are the spins alone, without the orbital moment, which opposes the spin and is usually as large or larger. The real moments on neptunium, and their order, may be quite different, or they may vanish.", "Neptunium has no stable isotope, so this crystal is radioactive.", "The formation energy isn't corrected for spin–orbit coupling.", "In our tests on NpO₂ and PuO₂, the gap in r²SCAN+U was 0.9 to 1.4 eV too narrow (against the measured gaps in McCleskey et al., J. Appl. Phys. 113, 013515, 2013).", "r²SCAN+U can choose the wrong magnetic order, or give one to a crystal that really has none."], "caution": "Some of these results are doubtful; see the notes after them.", "values": {"formation_energy_eV_per_atom": -2.965, "energy_above_hull_meV_per_atom": 78, "band_gap_eV": 0.91, "gap_is_direct": false, "least_direct_gap_eV": 0.94, "density_g_per_cm3": 6.33, "volume_Å3_per_atom": 18.3, "magnetic_order": "ferromagnetic", "kind_of_order_is_decided_in_this_method": false, "net_moment_μB_per_formula_unit": 2.0, "band_gap_with_spin_orbit_eV": 0.82, "dimensions_of_bonding": 3, "is_polar": false, "nearest_neighbours_Å": {"Np–F": 2.2, "K–F": 2.74, "Tl–F": 2.77}, "neighbours": {"K": "8 F at 2.74 Å [distorted KF₈ cube]", "Tl1": "8 F at 2.77 Å [distorted TlF₈ cube]", "Tl2": "8 F at 2.82 Å [distorted TlF₈ cube]", "Np": "8 F at 2.20 Å [NpF₈ cube]", "F": "1 Np at 2.20 Å, 1 K at 2.74 Å and 2 Tl at 2.77 and 2.82 Å"}, "lowest_mixture_of_other_formulas": [{"formula": "K7Np6F31", "space_group": "R3", "share_of_atoms": 0.524, "formation_energy_eV_per_atom": -3.763, "structure_is_by_analogy": true}, {"formula": "Tl3F5", "space_group": "Pnma", "share_of_atoms": 0.333, "formation_energy_eV_per_atom": -2.02, "structure_is_from": "Alexandria"}, {"formula": "Tl2NpF6", "space_group": "Cmcm", "share_of_atoms": 0.107, "formation_energy_eV_per_atom": -3.09, "structure_is_from": "the Materials Project"}, {"formula": "TlF", "space_group": "Pbcm", "share_of_atoms": 0.036, "formation_energy_eV_per_atom": -1.893, "structure_is_from": "the Materials Project"}], "energy_above_that_mixture_meV_per_atom": 78}, "structure": {"cell": {"a": 6.095, "c": 11.826}, "sites": [["K", "2a", 0, 0, 0], ["Tl", "2b", 0, 0, 0.5], ["Tl", "2c", 0, 0.5, 0.25], ["Np", "2d", 0, 0.5, 0.75], ["F", "16j", 0.2055, 0.2903, 0.8577]], "relaxed_in": "r²SCAN+U (U = 1 eV on Np)", "before_relaxation": {"source": "a calculated one from the Alexandria database", "space_group": "I-4m2", "cell": {"a": 6.186, "c": 11.964}, "sites": [["K", "2a", 0, 0, 0], ["Tl", "2b", 0, 0, 0.5], ["Tl", "2c", 0, 0.5, 0.25], ["Np", "2d", 0, 0.5, 0.75], ["F", "16j", 0.2047, 0.2918, 0.8571]]}}, "notes_on_the_results": {"notes": ["The lowest orders that were compared lie within 1 meV per magnetic atom of each other, so in this method the crystal would order only below about 10 K, if at all, unless other pairs of spins couple more strongly.", "Through its 8 F, each Tl shares edges with 4 Tl and 4 Np. Through its 8 F, Np shares edges with 8 Tl. That count leaves out K.", "The magnetic order is undecided, since the lowest states are too close to rank with confidence.", "The gap depends on the order: in r²SCAN+U and on the same k-points, another state, with opposed spins and no net moment, has a gap that is 0.16 eV wider.", "Occupations of the f shells' natural orbitals, out of 1 for each spin, with U = 1 eV on Np: Np, majority 0.99 × 2, 0.18, 0.16 × 2, 0.13, 0.11 and minority 0.17, 0.12, 0.11, 0.10, 0.07, 0.05 × 2. These 5f orbitals are found without spin–orbit coupling, which would mix them, so the real states are combinations of them.", "The electrons with a U may settle in several states, and this is the lowest that a search found in this cell. The orbitals with a U have less symmetry than the starting structure, and the atoms were free to follow.", "The band gap is indirect, from a point near k = (0.35, 0, 0) to the zone-boundary point k = (0, 0, 1). Both edges of the gap belong to the majority spin. The least direct gap within one spin lies at a point near k = (0.33, 0, 0). Here k is in the reciprocal axes of the conventional cell.", "Spin–orbit coupling changes the gap by at most a third, and on average narrows the direct gaps by under a third of the least one, so the bands are taken not to be inverted by it."]}, "run_times": {"relaxation_and_ground_state": ["The learned potential PET-OMat, first guess at the structure, which DFT may not use (12 atoms): 7 s on 4 vCPUs (Intel Xeon).", "r²SCAN+U single point, 9 runs (12 atoms): from 15 s (3×3×3 k-mesh, spin-polarised, light settings) to 76 s (128 k-points, spin-polarised, light settings) on 4 vCPUs, summing to 6.0 min.", "r²SCAN+U single point, 5 runs (spin-polarised): from 21 s (12 atoms, 75 k-points) to 52 s (12 atoms, 6×6×6 k-mesh) on 16 vCPUs (Intel Xeon), summing to 3.0 min.", "r²SCAN+U search for the lowest filling of the orbitals, 2 runs (12 atoms, 16 k-points, spin-polarised, light settings): 13 to 97 s each on 4 vCPUs.", "r²SCAN+U relaxation, 5 runs (spin-polarised): from 48 s (12 atoms, 96 k-points, 2 steps) to 2.4 min (12 atoms, 75 k-points, 9 steps) on 16 vCPUs (Intel Xeon), summing to 7.5 min.", "r²SCAN+U single point with band energies, 2 runs (12 atoms, 6×6×6 k-mesh, spin-polarised): 24 s (bands at 17 k-points) and 58 s (bands at 117 k-points) on 16 vCPUs (Intel Xeon).", "r²SCAN+U single point with band energies (12 atoms, 72 k-points, bands at 15 k-points, spin-polarised): 1.9 min on 4 vCPUs (Intel Xeon).", "r²SCAN+U+SOC single point with band energies, 2 runs (12 atoms, 72 k-points): 78 s (bands at 15 k-points) and 7.1 min (with a search for the band edges over many further k-points) on 16 vCPUs (Intel Xeon).", "Together these used 6.1 vCPU-hours."]}}